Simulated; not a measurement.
{"formula": "ScPS4", "space_group": "P-1", "property": "large polarons", "method": {"name": "r²SCAN+rVV10, by Fröhlich's model and Feynman's solution of it, from the band masses, the Born charges and the vibrations at Γ, with the response to a field in r²SCAN", "program": "dft", "known_error": "In our tests on six simple semiconductors and halides, the electrons' coupling lay within 20% of the value that follows from measurements in five (listed by Devreese, arXiv:cond-mat/0004497) and was half of it in CuCl (whose measured phonon we took from memory), and holes, edges of d or f bands and compounds of Pb, Bi or Po weren't tested."}, "notes": ["Masses are in electron masses, at the polar phonons' energy from each band edge, and α is the Fröhlich coupling. The model leaves out short-range forces, which can trap a carrier whatever its α.", "Here k is in the reciprocal vectors of the cell that is given.", "The remaining notes are on the crystal's structure and ground state.", "The gap in r²SCAN+rVV10 is typically 20 to 30% too narrow, by our tests."], "structure": {"cell": {"a": 6.199, "b": 6.452, "c": 6.679, "alpha": 85.72, "beta": 88.61, "gamma": 81.59}, "sites": [["Sc", "2i", 0.2055, 0.1967, 0.0648], ["P", "2i", 0.3095, 0.7653, 0.8086], ["S", "2i", 0.0836, 0.0285, 0.745], ["S", "2i", 0.1162, 0.5366, 0.7827], ["S", "2i", 0.403, 0.7817, 0.0998], ["S", "2i", 0.4229, 0.2612, 0.3677]], "relaxed_in": "r²SCAN+rVV10", "starting_structure": "a calculated one from the Materials Project"}, "values": {"electron_frohlich_coupling": 1.24, "electron_polaron_binding_meV": 51, "electron_polaron_mass_m_e": 1.4, "hole_frohlich_coupling": 1.37, "hole_polaron_binding_meV": 57, "hole_polaron_mass_m_e": 1.7, "mean_longitudinal_polar_phonon_meV": 41}, "ground_state": {"method": "r²SCAN+rVV10", "program": "dft", "energy_above_hull_meV_per_atom": 0, "magnetic_order": "none"}, "notes_on_the_results": {"notes": ["ε∞ is 5.49 and ε₀ is 8.66, and 1/ε∞ − 1/ε₀, as a mean over directions, is 0.0628. The longitudinal polar modes that screen most lie between 24 and 76 meV. One mean stands for them only roughly.", "Electrons, at a point near k = (0.08, 0.03, 0.27): the conductivity mass is 1.0, and α uses ⟨√m⟩² = 1.2. Summed over the polar modes, α is 1.24, and with a mean phonon of 40 meV the length √(ħ/2mω) is 9.0 Å. The polaron is bound by 50.8 meV, and its mass is 1.4. With the band's anisotropy, the coupling is taken to add to the polaron's mass as α = 1.45 would in a round band. By direction and band, the masses run from about 0.67 to 3.7 or more, so one mass stands for them only roughly.", "Holes, at a point near k = (−0.34, 0.09, 0.15): the conductivity mass is 1.3, and α uses ⟨√m⟩² = 1.4. Summed over the polar modes, α is 1.37, and with a mean phonon of 41 meV the length √(ħ/2mω) is 8.3 Å. The polaron is bound by 57.2 meV, and its mass is 1.7. Another valley at a point near k = (0.02, 0.02, 0.5), 0.14 eV further from the gap, is left out."]}, "run_times": {"this_property": ["r²SCAN+rVV10 finite-difference Γ-point phonons with their ground state (12 atoms, 60 k-points): 1.9 min on 16 vCPUs (AMD EPYC).", "r²SCAN DFPT permittivity and Born charges with their ground state (12 atoms, 60 k-points, 60-point k-mesh for the density and further k-points of its own for the field's response): 40 s on 16 vCPUs (AMD EPYC).", "r²SCAN+rVV10 single point with band energies, 2 runs (12 atoms, 36 k-points, bands at 392 k-points): 10 to 11 s each on 16 vCPUs (AMD EPYC).", "r²SCAN+rVV10 single point with band energies, 3 runs (12 atoms, 36 k-points): from 7 s (bands at 7 k-points) to 9 s (bands at 15 k-points) on 4 vCPUs (AMD EPYC), summing to 23 s.", "Together these used 49 vCPU-minutes."]}}